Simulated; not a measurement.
{"material": "amorphous In₀.₉Hf₀.₁O₁.₅₅ on 4H-SiC", "family": "amorphous insulators on GaN and silicon carbide", "design": {"channel": "4H-SiC", "host": "In", "guest": "Hf", "share": 0.1, "nitrogen": 0}, "what": "one periodic stack of amorphous In₀.₉Hf₀.₁O₁.₅₅ and 4H-SiC(0001), with two interfaces", "formula": "Hf4In38C120H24O77Si120", "method": "Quenched from the melt with the learned potential PET-MAD, and partly relaxed in r²SCAN with the channel's inner planes held. The barriers use this stack's line-up, HSE06 edges for the channel, and dielectric-dependent PBE0 edges for the vibrating glass. The channel is two mirrored halves, whose backs are capped with hydrogen and face each other across a gap.", "check_against_measurements": {"summary": "Barriers for holes were compared with 18 photoemission values from three groups, mostly of simple oxides on GaN. A change of insulator within one group's values was 0.63 eV off, against 1.03 eV for predicting no change, but among the metal oxides alone it was hardly better than predicting no change. Barriers for electrons failed the same check (1.6 eV off, no better than no change), and oxynitrides, the interface's own dipole and the other properties are unchecked.", "properties": {"barrier for holes": {"bar": "missed, with an error in a change of 0.63 eV, where 0.5 was allowed and predicting no change gives 1.03", "least_change_taken_as_resolved": "0.65 eV"}}, "failed": {"barrier for electrons": "an error in a change of 1.63 eV, against a bar of 0.50 and 1.60 for predicting no change"}}, "known_limit": "Against 12 measured cases on GaN and SiC, ten of this method's conduction edges were within about 0.8 eV, as often high as low. MgO's was about 3 eV too low, and that of an oxide of Al and Ti 1.5 eV too high. So a change in the barrier for electrons between insulators was no better than predicting none.", "caveats": ["By our own rule, a cell is partly crystallised if its cations' strongest Bragg peak is over half a perfect crystal's. Glassy ones have 0.15 to 0.4 of it, and some lie between.", "The hybrid's gaps of these glasses can miss those of real films by about 2 eV either way. Silica's is 9.9 eV against a measured 8.9 (Afanas'ev and Stesmans, 2000), and MgO's barriers on GaN are 2.3 eV for holes and 0.1 for electrons, against a measured 1.2 and 2.8 (Supardan and colleagues, 2019)."], "quench_ps": 13.8, "partly_crystallised": false, "strongest_bragg_peak_of_the_cations": 0.207, "barriers_ev": {"electrons": null, "holes": null}, "r2scan_gap_at_one_k_point_ev": 0.276, "largest_force_left_ev_angstrom": 0.215, "structure_from_learned_potential": {"lattice_angstrom": [[9.228, 5.328, 0.0], [-9.228, 5.328, 0.0], [0.0, 0.0, 46.429]], "sites_fractional": [["Si", 0.9938, 0.5009, 0.5913], ["Si", 0.1674, 0.8326, 0.5891], ["Si", 0.9977, 0.9986, 0.5896], ["Si", 0.1636, 0.3369, 0.589], ["Si", 0.3286, 0.6683, 0.589], ["Si", 0.3293, 0.1665, 0.5915], ["Si", 0.4938, 0.5009, 0.5903], ["Si", 0.6639, 0.8373, 0.5895], ["Si", 0.5014, 0.0026, 0.5912], ["Si", 0.6613, 0.3371, 0.5925], ["Si", 0.8275, 0.6673, 0.5911], ["Si", 0.8348, 0.1685, 0.5899], ["C", 0.1619, 0.6651, 0.5758], ["C", 0.3342, 0.0026, 0.5771], ["C", 0.164, 0.1676, 0.5769], ["C", 0.3306, 0.502, 0.5761], ["C", 0.4973, 0.8356, 0.5762], ["C", 0.4953, 0.3339, 0.5775], ["C", 0.6622, 0.6679, 0.5771], ["C", 0.8324, 0.0005, 0.576], ["C", 0.6663, 0.1708, 0.5781], ["C", 0.8275, 0.501, 0.5773], ["C", 0.9977, 0.832, 0.577], ["C", 0.9977, 0.3362, 0.5763], ["Si", 0.1654, 0.666, 0.5359], ["Si", 0.334, 0.0008, 0.5364], ["Si", 0.1663, 0.1667, 0.5362], ["Si", 0.333, 0.5003, 0.5358], ["Si", 0.4995, 0.834, 0.536], ["Si", 0.4994, 0.3333, 0.5367], ["Si", 0.6659, 0.6666, 0.5363], ["Si", 0.8333, 0.0001, 0.5359], ["Si", 0.6665, 0.1678, 0.5369], ["Si", 0.8321, 0.4999, 0.5367], ["Si", 0.9993, 0.8326, 0.5363], ["Si", 0.9994, 0.334, 0.5361], ["C", 0.1667, 0.5, 0.5226], ["C", 0.3333, 0.8333, 0.5226], ["C", 0.1667, 1.0, 0.5226], ["C", 0.3333, 0.3333, 0.5226], ["C", 0.5, 0.6667, 0.5226], ["C", 0.5, 0.1667, 0.5226], ["C", 0.6667, 0.5, 0.5226], ["C", 0.8333, 0.8333, 0.5226], ["C", 0.6667, 1.0, 0.5226], ["C", 0.8333, 0.3333, 0.5226], ["C", 0.0, 0.6667, 0.5226], ["C", 0.0, 0.1667, 0.5226], ["Si", 0.1667, 0.5, 0.4818], ["Si", 0.3333, 0.8333, 0.4818], ["Si", 0.1667, 1.0, 0.4818], ["Si", 0.3333, 0.3333, 0.4818], ["Si", 0.5, 0.6667, 0.4818], ["Si", 0.5, 0.1667, 0.4818], ["Si", 0.6667, 0.5, 0.4818], ["Si", 0.8333, 0.8333, 0.4818], ["Si", 0.6667, 1.0, 0.4818], ["Si", 0.8333, 0.3333, 0.4818], ["Si", 0.0, 0.6667, 0.4818], ["Si", 0.0, 0.1667, 0.4818], ["C", 0.1667, 0.6667, 0.4682], ["C", 0.3333, 0.0, 0.4682], ["C", 0.1667, 0.1667, 0.4682], ["C", 0.3333, 0.5, 0.4682], ["C", 0.5, 0.8333, 0.4682], ["C", 0.5, 0.3333, 0.4682], ["C", 0.6667, 0.6667, 0.4682], ["C", 0.8333, 0.0, 0.4682], ["C", 0.6667, 0.1667, 0.4682], ["C", 0.8333, 0.5, 0.4682], ["C", 0.0, 0.8333, 0.4682], ["C", 0.0, 0.3333, 0.4682], ["Si", 0.1667, 0.6667, 0.4275], ["Si", 0.3333, 0.0, 0.4275], ["Si", 0.1667, 0.1667, 0.4275], ["Si", 0.3333, 0.5, 0.4275], ["Si", 0.5, 0.8333, 0.4275], ["Si", 0.5, 0.3333, 0.4275], ["Si", 0.6667, 0.6667, 0.4275], ["Si", 0.8333, 0.0, 0.4275], ["Si", 0.6667, 0.1667, 0.4275], ["Si", 0.8333, 0.5, 0.4275], ["Si", 0.0, 0.8333, 0.4275], ["Si", 0.0, 0.3333, 0.4275], ["C", 1.0, 0.5, 0.4141], ["C", 0.1667, 0.8333, 0.4141], ["C", 0.0, 0.0, 0.4141], ["C", 0.1667, 0.3333, 0.4141], ["C", 0.3333, 0.6667, 0.4141], ["C", 0.3333, 0.1667, 0.4141], ["C", 0.5, 0.5, 0.4141], ["C", 0.6667, 0.8333, 0.4141], ["C", 0.5, 1.0, 0.4141], ["C", 0.6667, 0.3333, 0.4141], ["C", 0.8333, 0.6667, 0.4141], ["C", 0.8333, 0.1667, 0.4141], ["Si", 1.0, 0.5, 0.3733], ["Si", 0.1667, 0.8333, 0.3733], ["Si", 0.0, 0.0, 0.3733], ["Si", 0.1667, 0.3333, 0.3733], ["Si", 0.3333, 0.6667, 0.3733], ["Si", 0.3333, 0.1667, 0.3733], ["Si", 0.5, 0.5, 0.3733], ["Si", 0.6667, 0.8333, 0.3733], ["Si", 0.5, 1.0, 0.3733], ["Si", 0.6667, 0.3333, 0.3733], ["Si", 0.8333, 0.6667, 0.3733], ["Si", 0.8333, 0.1667, 0.3733], ["C", 0.1667, 0.6667, 0.3597], ["C", 0.3333, 0.0, 0.3597], ["C", 0.1667, 0.1667, 0.3597], ["C", 0.3333, 0.5, 0.3597], ["C", 0.5, 0.8333, 0.3597], ["C", 0.5, 0.3333, 0.3597], ["C", 0.6667, 0.6667, 0.3597], ["C", 0.8333, 0.0, 0.3597], ["C", 0.6667, 0.1667, 0.3597], ["C", 0.8333, 0.5, 0.3597], ["C", 0.0, 0.8333, 0.3597], ["C", 0.0, 0.3333, 0.3597], ["H", 0.1667, 0.6667, 0.3367], ["H", 0.3333, 0.0, 0.3367], ["H", 0.1667, 0.1667, 0.3367], ["H", 0.3333, 0.5, 0.3367], ["H", 0.5, 0.8333, 0.3367], ["H", 0.5, 0.3333, 0.3367], ["H", 0.6667, 0.6667, 0.3367], ["H", 0.8333, 0.0, 0.3367], ["H", 0.6667, 0.1667, 0.3367], ["H", 0.8333, 0.5, 0.3367], ["H", 0.0, 0.8333, 0.3367], ["H", 0.0, 0.3333, 0.3367], ["Si", 0.0054, 0.5011, 0.9983], ["Si", 0.1742, 0.8351, 0.9984], ["Si", 0.005, 0.9986, 0.9978], ["Si", 0.1721, 0.3383, 0.9986], ["Si", 0.3414, 0.6705, 1.0], ["Si", 0.337, 0.1697, 0.9979], ["Si", 0.5069, 0.5054, 0.0021], ["Si", 0.6721, 0.8362, 0.0009], ["Si", 0.5053, 0.0048, 0.9995], ["Si", 0.669, 0.3366, 0.9994], ["Si", 0.8412, 0.6702, 0.9994], ["Si", 0.8414, 0.1678, 0.0016], ["C", 0.1713, 0.6672, 0.0127], ["C", 0.3373, 0.0036, 0.0128], ["C", 0.1686, 0.1682, 0.0119], ["C", 0.3374, 0.5026, 0.014], ["C", 0.5054, 0.8369, 0.0138], ["C", 0.5028, 0.3348, 0.0137], ["C", 0.6749, 0.671, 0.0141], ["C", 0.8399, 0.0005, 0.0136], ["C", 0.6731, 0.1709, 0.0135], ["C", 0.8389, 0.5026, 0.0127], ["C", 0.0067, 0.8355, 0.0128], ["C", 0.0061, 0.3373, 0.0135], ["Si", 0.1672, 0.6666, 0.0535], ["Si", 0.3337, 0.0007, 0.0535], ["Si", 0.1667, 0.1667, 0.0531], ["Si", 0.3333, 0.5001, 0.0542], ["Si", 0.5007, 0.8339, 0.0541], ["Si", 0.5, 0.3328, 0.054], ["Si", 0.6684, 0.6675, 0.0544], ["Si", 0.8349, 1.0, 0.0541], ["Si", 0.6675, 0.1675, 0.054], ["Si", 0.8346, 0.5005, 0.0536], ["Si", 0.0014, 0.834, 0.0536], ["Si", 0.0015, 0.3345, 0.054], ["C", 0.1667, 0.5, 0.0677], ["C", 0.3333, 0.8333, 0.0677], ["C", 0.1667, 1.0, 0.0677], ["C", 0.3333, 0.3333, 0.0677], ["C", 0.5, 0.6667, 0.0677], ["C", 0.5, 0.1667, 0.0677], ["C", 0.6667, 0.5, 0.0677], ["C", 0.8333, 0.8333, 0.0677], ["C", 0.6667, 1.0, 0.0677], ["C", 0.8333, 0.3333, 0.0677], ["C", 0.0, 0.6667, 0.0677], ["C", 0.0, 0.1667, 0.0677], ["Si", 0.1667, 0.5, 0.1085], ["Si", 0.3333, 0.8333, 0.1085], ["Si", 0.1667, 1.0, 0.1085], ["Si", 0.3333, 0.3333, 0.1085], ["Si", 0.5, 0.6667, 0.1085], ["Si", 0.5, 0.1667, 0.1085], ["Si", 0.6667, 0.5, 0.1085], ["Si", 0.8333, 0.8333, 0.1085], ["Si", 0.6667, 1.0, 0.1085], ["Si", 0.8333, 0.3333, 0.1085], ["Si", 0.0, 0.6667, 0.1085], ["Si", 0.0, 0.1667, 0.1085], ["C", 0.1667, 0.6667, 0.122], ["C", 0.3333, 0.0, 0.122], ["C", 0.1667, 0.1667, 0.122], ["C", 0.3333, 0.5, 0.122], ["C", 0.5, 0.8333, 0.122], ["C", 0.5, 0.3333, 0.122], ["C", 0.6667, 0.6667, 0.122], ["C", 0.8333, 0.0, 0.122], ["C", 0.6667, 0.1667, 0.122], ["C", 0.8333, 0.5, 0.122], ["C", 0.0, 0.8333, 0.122], ["C", 0.0, 0.3333, 0.122], ["Si", 0.1667, 0.6667, 0.1627], ["Si", 0.3333, 0.0, 0.1627], ["Si", 0.1667, 0.1667, 0.1627], ["Si", 0.3333, 0.5, 0.1627], ["Si", 0.5, 0.8333, 0.1627], ["Si", 0.5, 0.3333, 0.1627], ["Si", 0.6667, 0.6667, 0.1627], ["Si", 0.8333, 0.0, 0.1627], ["Si", 0.6667, 0.1667, 0.1627], ["Si", 0.8333, 0.5, 0.1627], ["Si", 0.0, 0.8333, 0.1627], ["Si", 0.0, 0.3333, 0.1627], ["C", 1.0, 0.5, 0.1761], ["C", 0.1667, 0.8333, 0.1761], ["C", 0.0, 0.0, 0.1761], ["C", 0.1667, 0.3333, 0.1761], ["C", 0.3333, 0.6667, 0.1761], ["C", 0.3333, 0.1667, 0.1761], ["C", 0.5, 0.5, 0.1761], ["C", 0.6667, 0.8333, 0.1761], ["C", 0.5, 1.0, 0.1761], ["C", 0.6667, 0.3333, 0.1761], ["C", 0.8333, 0.6667, 0.1761], ["C", 0.8333, 0.1667, 0.1761], ["Si", 1.0, 0.5, 0.2169], ["Si", 0.1667, 0.8333, 0.2169], ["Si", 0.0, 0.0, 0.2169], ["Si", 0.1667, 0.3333, 0.2169], ["Si", 0.3333, 0.6667, 0.2169], ["Si", 0.3333, 0.1667, 0.2169], ["Si", 0.5, 0.5, 0.2169], ["Si", 0.6667, 0.8333, 0.2169], ["Si", 0.5, 1.0, 0.2169], ["Si", 0.6667, 0.3333, 0.2169], ["Si", 0.8333, 0.6667, 0.2169], ["Si", 0.8333, 0.1667, 0.2169], ["C", 0.1667, 0.6667, 0.2305], ["C", 0.3333, 0.0, 0.2305], ["C", 0.1667, 0.1667, 0.2305], ["C", 0.3333, 0.5, 0.2305], ["C", 0.5, 0.8333, 0.2305], ["C", 0.5, 0.3333, 0.2305], ["C", 0.6667, 0.6667, 0.2305], ["C", 0.8333, 0.0, 0.2305], ["C", 0.6667, 0.1667, 0.2305], ["C", 0.8333, 0.5, 0.2305], ["C", 0.0, 0.8333, 0.2305], ["C", 0.0, 0.3333, 0.2305], ["H", 0.1667, 0.6667, 0.2536], ["H", 0.3333, 0.0, 0.2536], ["H", 0.1667, 0.1667, 0.2536], ["H", 0.3333, 0.5, 0.2536], ["H", 0.5, 0.8333, 0.2536], ["H", 0.5, 0.3333, 0.2536], ["H", 0.6667, 0.6667, 0.2536], ["H", 0.8333, 0.0, 0.2536], ["H", 0.6667, 0.1667, 0.2536], ["H", 0.8333, 0.5, 0.2536], ["H", 0.0, 0.8333, 0.2536], ["H", 0.0, 0.3333, 0.2536], ["O", 0.902, 0.66, 0.8418], ["In", 0.3584, 0.8446, 0.6538], ["In", 0.8839, 0.8626, 0.7083], ["In", 0.8396, 0.539, 0.7554], ["In", 0.8331, 0.506, 0.6539], ["O", 0.5145, 0.0018, 0.6267], ["O", 0.2491, 0.0516, 0.8394], ["O", 0.5206, 0.481, 0.9135], ["O", 0.6735, 0.3808, 0.856], ["O", 0.036, 0.2557, 0.7287], ["O", 0.1644, 0.3442, 0.6242], ["In", 0.9485, 0.3545, 0.7017], ["O", 0.3899, 0.7626, 0.9076], ["O", 0.8466, 0.6909, 0.9027], ["In", 0.4482, 0.3188, 0.6551], ["Hf", 0.1478, 0.1066, 0.8718], ["In", 0.9048, 0.5492, 0.881], ["O", 0.1762, 0.5431, 0.791], ["O", 0.8857, 0.1603, 0.6802], ["In", 0.8527, 0.1066, 0.7549], ["O", 0.5216, 0.3458, 0.8088], ["O", 0.6781, 0.8378, 0.9654], ["O", 0.4335, 0.6998, 0.6736], ["O", 0.9274, 0.6985, 0.6806], ["O", 0.4043, 0.2182, 0.7009], ["In", 0.5861, 0.1881, 0.7099], ["O", 0.5846, 0.5011, 0.6802], ["O", 0.357, 0.6807, 0.9648], ["O", 0.1114, 0.2437, 0.8455], ["O", 0.3048, 0.3374, 0.7439], ["O", 0.8506, 0.2331, 0.8435], ["In", 0.9088, 0.0869, 0.8265], ["O", 0.8104, 0.4348, 0.796], ["In", 0.9812, 0.4193, 0.8161], ["O", 0.9409, 0.7418, 0.7366], ["O", 0.9738, 0.2509, 0.7884], ["O", 0.3361, 0.1786, 0.9631], ["O", 0.6006, 0.6175, 0.8492], ["In", 0.8028, 0.299, 0.9428], ["O", 0.0013, 0.5102, 0.7367], ["In", 0.4236, 0.4961, 0.8774], ["O", 0.0096, 0.1368, 0.8996], ["In", 0.5233, 0.8093, 0.713], ["In", 0.6137, 0.2438, 0.7809], ["In", 0.1983, 0.5855, 0.9338], ["O", 0.3192, 0.7758, 0.7332], ["O", 0.2412, 0.4514, 0.9032], ["O", 0.8588, 0.1688, 0.9665], ["O", 0.2285, 0.8757, 0.6815], ["In", 0.2551, 0.5103, 0.6566], ["O", 0.8474, 0.6769, 0.9637], ["O", 0.1818, 0.3558, 0.9632], ["In", 0.2914, 0.863, 0.8889], ["In", 0.1623, 0.3959, 0.7621], ["O", 0.2384, 0.3214, 0.6773], ["O", 0.6631, 0.8454, 0.6246], ["O", 0.4812, 0.5014, 0.626], ["In", 0.0645, 0.8722, 0.6538], ["O", 0.1806, 0.8324, 0.6239], ["O", 0.4939, 0.0602, 0.8702], ["O", 0.7577, 0.6575, 0.7858], ["O", 0.1649, 0.9593, 0.8989], ["In", 0.7017, 0.0216, 0.6557], ["In", 0.285, 0.7543, 0.7766], ["Hf", 0.1931, 0.1829, 0.7133], ["In", 0.5017, 0.9098, 0.8328], ["O", 0.5483, 0.9953, 0.6879], ["O", 0.8697, 0.3531, 0.9005], ["O", 0.681, 0.1533, 0.7478], ["O", 0.7604, 0.3501, 0.6872], ["O", 0.6679, 0.3431, 0.9645], ["O", 0.0036, 0.4899, 0.9624], ["In", 0.9845, 0.8735, 0.7736], ["In", 0.1098, 0.83, 0.8338], ["O", 0.0015, 0.9931, 0.6251], ["O", 0.0608, 0.0259, 0.6826], ["O", 0.5115, 0.6376, 0.7396], ["O", 0.6286, 0.3758, 0.7434], ["O", 0.0619, 0.0256, 0.7406], ["O", 0.7063, 0.0833, 0.9201], ["In", 0.6408, 0.7624, 0.7747], ["O", 0.7355, 0.9026, 0.7367], ["O", 0.2842, 0.7992, 0.8451], ["O", 0.7099, 0.8352, 0.9124], ["O", 0.6492, 0.349, 0.628], ["In", 0.8721, 0.0316, 0.9347], ["O", 0.3593, 0.2768, 0.8713], ["In", 0.0314, 0.8104, 0.9335], ["O", 0.9987, 0.9828, 0.9618], ["In", 0.63, 0.6777, 0.6528], ["O", 0.1264, 0.8107, 0.7893], ["O", 0.7256, 0.8499, 0.6807], ["O", 0.9829, 0.4994, 0.6258], ["In", 0.0488, 0.3421, 0.8782], ["O", 0.054, 0.5156, 0.8553], ["In", 0.679, 0.6517, 0.9372], ["In", 0.5072, 0.4558, 0.723], ["O", 0.5114, 0.012, 0.9652], ["O", 0.9657, 0.9403, 0.8491], ["O", 0.3212, 0.6699, 0.6239], ["In", 0.7128, 0.14, 0.878], ["O", 0.817, 0.67, 0.6267], ["O", 0.3207, 0.1615, 0.6267], ["O", 0.8485, 0.1619, 0.6246], ["O", 0.6956, 0.9454, 0.8517], ["Hf", 0.4667, 0.2063, 0.8441], ["In", 0.1149, 0.7013, 0.7093], ["In", 0.5369, 0.876, 0.9387], ["O", 0.4914, 0.8104, 0.793], ["Hf", 0.7006, 0.5259, 0.8248], ["O", 0.851, 0.9544, 0.7893], ["In", 0.7725, 0.8033, 0.8719], ["In", 0.0359, 0.169, 0.6513], ["O", 0.1761, 0.8259, 0.9638], ["In", 0.3527, 0.3529, 0.9418], ["O", 0.5149, 0.519, 0.9674], ["O", 0.1061, 0.5364, 0.6806], ["O", 0.0956, 0.6739, 0.9085], ["O", 0.5195, 0.0941, 0.8125]]}, "structure_after_r2scan": {"lattice_angstrom": [[9.228, 5.328, 0.0], [-9.228, 5.328, 0.0], [0.0, 0.0, 46.429]], "sites_fractional": [["Si", 0.9978, 0.4975, 0.5901], ["Si", 0.1664, 0.8311, 0.5893], ["Si", 0.9982, 0.997, 0.5892], ["Si", 0.1637, 0.3319, 0.5894], ["Si", 0.3304, 0.6651, 0.5893], ["Si", 0.3305, 0.1639, 0.5914], ["Si", 0.4966, 0.4977, 0.5895], ["Si", 0.664, 0.8324, 0.5905], ["Si", 0.4985, 0.9978, 0.5911], ["Si", 0.6634, 0.3342, 0.5913], ["Si", 0.8338, 0.6654, 0.5908], ["Si", 0.8319, 0.1645, 0.59], ["C", 0.1642, 0.6641, 0.5762], ["C", 0.3333, 0.9993, 0.5772], ["C", 0.1653, 0.1652, 0.5769], ["C", 0.331, 0.4986, 0.5764], ["C", 0.4982, 0.8325, 0.5767], ["C", 0.4969, 0.3308, 0.5771], ["C", 0.6658, 0.6657, 0.5776], ["C", 0.8312, 0.9977, 0.5766], ["C", 0.6646, 0.1665, 0.5781], ["C", 0.831, 0.498, 0.5772], ["C", 0.9992, 0.8314, 0.5766], ["C", 0.9975, 0.3314, 0.5764], ["Si", 0.1661, 0.6661, 0.5358], ["Si", 0.3337, 0.0001, 0.5363], ["Si", 0.1667, 0.1665, 0.5361], ["Si", 0.3327, 0.4997, 0.5358], ["Si", 0.4996, 0.8333, 0.5361], ["Si", 0.4994, 0.3325, 0.5363], ["Si", 0.6667, 0.6667, 0.5364], ["Si", 0.8328, 0.9994, 0.536], ["Si", 0.6661, 0.1667, 0.5366], ["Si", 0.8327, 0.4994, 0.5363], ["Si", 0.9997, 0.8328, 0.5359], ["Si", 0.9994, 0.3329, 0.5359], ["C", 0.1667, 0.5, 0.5226], ["C", 0.3333, 0.8333, 0.5226], ["C", 0.1667, 1.0, 0.5226], ["C", 0.3333, 0.3333, 0.5226], ["C", 0.5, 0.6667, 0.5226], ["C", 0.5, 0.1667, 0.5226], ["C", 0.6667, 0.5, 0.5226], ["C", 0.8333, 0.8333, 0.5226], ["C", 0.6667, 1.0, 0.5226], ["C", 0.8333, 0.3333, 0.5226], ["C", 0.0, 0.6667, 0.5226], ["C", 0.0, 0.1667, 0.5226], ["Si", 0.1667, 0.5, 0.4818], ["Si", 0.3333, 0.8333, 0.4818], ["Si", 0.1667, 1.0, 0.4818], ["Si", 0.3333, 0.3333, 0.4818], ["Si", 0.5, 0.6667, 0.4818], ["Si", 0.5, 0.1667, 0.4818], ["Si", 0.6667, 0.5, 0.4818], ["Si", 0.8333, 0.8333, 0.4818], ["Si", 0.6667, 1.0, 0.4818], ["Si", 0.8333, 0.3333, 0.4818], ["Si", 0.0, 0.6667, 0.4818], ["Si", 0.0, 0.1667, 0.4818], ["C", 0.1667, 0.6667, 0.4682], ["C", 0.3333, 0.0, 0.4682], ["C", 0.1667, 0.1667, 0.4682], ["C", 0.3333, 0.5, 0.4682], ["C", 0.5, 0.8333, 0.4682], ["C", 0.5, 0.3333, 0.4682], ["C", 0.6667, 0.6667, 0.4682], ["C", 0.8333, 0.0, 0.4682], ["C", 0.6667, 0.1667, 0.4682], ["C", 0.8333, 0.5, 0.4682], ["C", 0.0, 0.8333, 0.4682], ["C", 0.0, 0.3333, 0.4682], ["Si", 0.1667, 0.6667, 0.4275], ["Si", 0.3333, 0.0, 0.4275], ["Si", 0.1667, 0.1667, 0.4275], ["Si", 0.3333, 0.5, 0.4275], ["Si", 0.5, 0.8333, 0.4275], ["Si", 0.5, 0.3333, 0.4275], ["Si", 0.6667, 0.6667, 0.4275], ["Si", 0.8333, 0.0, 0.4275], ["Si", 0.6667, 0.1667, 0.4275], ["Si", 0.8333, 0.5, 0.4275], ["Si", 0.0, 0.8333, 0.4275], ["Si", 0.0, 0.3333, 0.4275], ["C", 1.0, 0.5, 0.4141], ["C", 0.1667, 0.8333, 0.4141], ["C", 0.0, 0.0, 0.4141], ["C", 0.1667, 0.3333, 0.4141], ["C", 0.3333, 0.6667, 0.4141], ["C", 0.3333, 0.1667, 0.4141], ["C", 0.5, 0.5, 0.4141], ["C", 0.6667, 0.8333, 0.4141], ["C", 0.5, 1.0, 0.4141], ["C", 0.6667, 0.3333, 0.4141], ["C", 0.8333, 0.6667, 0.4141], ["C", 0.8333, 0.1667, 0.4141], ["Si", 1.0, 0.5, 0.3733], ["Si", 0.1667, 0.8333, 0.3733], ["Si", 0.0, 0.0, 0.3733], ["Si", 0.1667, 0.3333, 0.3733], ["Si", 0.3333, 0.6667, 0.3733], ["Si", 0.3333, 0.1667, 0.3733], ["Si", 0.5, 0.5, 0.3733], ["Si", 0.6667, 0.8333, 0.3733], ["Si", 0.5, 1.0, 0.3733], ["Si", 0.6667, 0.3333, 0.3733], ["Si", 0.8333, 0.6667, 0.3733], ["Si", 0.8333, 0.1667, 0.3733], ["C", 0.1667, 0.6667, 0.3597], ["C", 0.3333, 0.0, 0.3597], ["C", 0.1667, 0.1667, 0.3597], ["C", 0.3333, 0.5, 0.3597], ["C", 0.5, 0.8333, 0.3597], ["C", 0.5, 0.3333, 0.3597], ["C", 0.6667, 0.6667, 0.3597], ["C", 0.8333, 0.0, 0.3597], ["C", 0.6667, 0.1667, 0.3597], ["C", 0.8333, 0.5, 0.3597], ["C", 0.0, 0.8333, 0.3597], ["C", 0.0, 0.3333, 0.3597], ["H", 0.1667, 0.6667, 0.3367], ["H", 0.3333, 0.0, 0.3367], ["H", 0.1667, 0.1667, 0.3367], ["H", 0.3333, 0.5, 0.3367], ["H", 0.5, 0.8333, 0.3367], ["H", 0.5, 0.3333, 0.3367], ["H", 0.6667, 0.6667, 0.3367], ["H", 0.8333, 0.0, 0.3367], ["H", 0.6667, 0.1667, 0.3367], ["H", 0.8333, 0.5, 0.3367], ["H", 0.0, 0.8333, 0.3367], ["H", 0.0, 0.3333, 0.3367], ["Si", 0.0011, 0.5001, 0.999], ["Si", 0.1703, 0.8322, 0.999], ["Si", 0.0017, 0.9965, 0.9984], ["Si", 0.1666, 0.3365, 1.0], ["Si", 0.3356, 0.6679, 0.0012], ["Si", 0.3338, 0.1654, 0.9991], ["Si", 0.5003, 0.5024, 0.002], ["Si", 0.6682, 0.8356, 0.0016], ["Si", 0.5021, 0.002, 0.9997], ["Si", 0.667, 0.3388, 0.9997], ["Si", 0.8364, 0.6685, 0.0003], ["Si", 0.8378, 0.167, 0.0005], ["C", 0.1678, 0.6659, 0.0135], ["C", 0.3351, 0.0003, 0.0129], ["C", 0.1663, 0.1669, 0.0121], ["C", 0.3333, 0.5007, 0.0144], ["C", 0.5015, 0.8355, 0.014], ["C", 0.4996, 0.3339, 0.0137], ["C", 0.6694, 0.6686, 0.0138], ["C", 0.8373, 0.0007, 0.0135], ["C", 0.6697, 0.1701, 0.0126], ["C", 0.8351, 0.5019, 0.0131], ["C", 0.0035, 0.8336, 0.013], ["C", 0.0007, 0.3342, 0.0135], ["Si", 0.1665, 0.6664, 0.054], ["Si", 0.3335, 0.9999, 0.0538], ["Si", 0.1661, 0.1664, 0.0535], ["Si", 0.3327, 0.4997, 0.0546], ["Si", 0.4998, 0.8338, 0.0544], ["Si", 0.4997, 0.3329, 0.0542], ["Si", 0.6674, 0.6669, 0.0545], ["Si", 0.8347, 0.0003, 0.0542], ["Si", 0.6672, 0.1675, 0.0538], ["Si", 0.8339, 0.5003, 0.0539], ["Si", 0.0008, 0.8334, 0.0538], ["Si", 0.0002, 0.3336, 0.0541], ["C", 0.1667, 0.5, 0.0677], ["C", 0.3333, 0.8333, 0.0677], ["C", 0.1667, 1.0, 0.0677], ["C", 0.3333, 0.3333, 0.0677], ["C", 0.5, 0.6667, 0.0677], ["C", 0.5, 0.1667, 0.0677], ["C", 0.6667, 0.5, 0.0677], ["C", 0.8333, 0.8333, 0.0677], ["C", 0.6667, 1.0, 0.0677], ["C", 0.8333, 0.3333, 0.0677], ["C", 0.0, 0.6667, 0.0677], ["C", 0.0, 0.1667, 0.0677], ["Si", 0.1667, 0.5, 0.1085], ["Si", 0.3333, 0.8333, 0.1085], ["Si", 0.1667, 1.0, 0.1085], ["Si", 0.3333, 0.3333, 0.1085], ["Si", 0.5, 0.6667, 0.1085], ["Si", 0.5, 0.1667, 0.1085], ["Si", 0.6667, 0.5, 0.1085], ["Si", 0.8333, 0.8333, 0.1085], ["Si", 0.6667, 1.0, 0.1085], ["Si", 0.8333, 0.3333, 0.1085], ["Si", 0.0, 0.6667, 0.1085], ["Si", 0.0, 0.1667, 0.1085], ["C", 0.1667, 0.6667, 0.122], ["C", 0.3333, 0.0, 0.122], ["C", 0.1667, 0.1667, 0.122], ["C", 0.3333, 0.5, 0.122], ["C", 0.5, 0.8333, 0.122], ["C", 0.5, 0.3333, 0.122], ["C", 0.6667, 0.6667, 0.122], ["C", 0.8333, 0.0, 0.122], ["C", 0.6667, 0.1667, 0.122], ["C", 0.8333, 0.5, 0.122], ["C", 0.0, 0.8333, 0.122], ["C", 0.0, 0.3333, 0.122], ["Si", 0.1667, 0.6667, 0.1627], ["Si", 0.3333, 0.0, 0.1627], ["Si", 0.1667, 0.1667, 0.1627], ["Si", 0.3333, 0.5, 0.1627], ["Si", 0.5, 0.8333, 0.1627], ["Si", 0.5, 0.3333, 0.1627], ["Si", 0.6667, 0.6667, 0.1627], ["Si", 0.8333, 0.0, 0.1627], ["Si", 0.6667, 0.1667, 0.1627], ["Si", 0.8333, 0.5, 0.1627], ["Si", 0.0, 0.8333, 0.1627], ["Si", 0.0, 0.3333, 0.1627], ["C", 1.0, 0.5, 0.1761], ["C", 0.1667, 0.8333, 0.1761], ["C", 0.0, 0.0, 0.1761], ["C", 0.1667, 0.3333, 0.1761], ["C", 0.3333, 0.6667, 0.1761], ["C", 0.3333, 0.1667, 0.1761], ["C", 0.5, 0.5, 0.1761], ["C", 0.6667, 0.8333, 0.1761], ["C", 0.5, 1.0, 0.1761], ["C", 0.6667, 0.3333, 0.1761], ["C", 0.8333, 0.6667, 0.1761], ["C", 0.8333, 0.1667, 0.1761], ["Si", 1.0, 0.5, 0.2169], ["Si", 0.1667, 0.8333, 0.2169], ["Si", 0.0, 0.0, 0.2169], ["Si", 0.1667, 0.3333, 0.2169], ["Si", 0.3333, 0.6667, 0.2169], ["Si", 0.3333, 0.1667, 0.2169], ["Si", 0.5, 0.5, 0.2169], ["Si", 0.6667, 0.8333, 0.2169], ["Si", 0.5, 1.0, 0.2169], ["Si", 0.6667, 0.3333, 0.2169], ["Si", 0.8333, 0.6667, 0.2169], ["Si", 0.8333, 0.1667, 0.2169], ["C", 0.1667, 0.6667, 0.2305], ["C", 0.3333, 0.0, 0.2305], ["C", 0.1667, 0.1667, 0.2305], ["C", 0.3333, 0.5, 0.2305], ["C", 0.5, 0.8333, 0.2305], ["C", 0.5, 0.3333, 0.2305], ["C", 0.6667, 0.6667, 0.2305], ["C", 0.8333, 0.0, 0.2305], ["C", 0.6667, 0.1667, 0.2305], ["C", 0.8333, 0.5, 0.2305], ["C", 0.0, 0.8333, 0.2305], ["C", 0.0, 0.3333, 0.2305], ["H", 0.1667, 0.6667, 0.2536], ["H", 0.3333, 0.0, 0.2536], ["H", 0.1667, 0.1667, 0.2536], ["H", 0.3333, 0.5, 0.2536], ["H", 0.5, 0.8333, 0.2536], ["H", 0.5, 0.3333, 0.2536], ["H", 0.6667, 0.6667, 0.2536], ["H", 0.8333, 0.0, 0.2536], ["H", 0.6667, 0.1667, 0.2536], ["H", 0.8333, 0.5, 0.2536], ["H", 0.0, 0.8333, 0.2536], ["H", 0.0, 0.3333, 0.2536], ["O", 0.8567, 0.5882, 0.8428], ["In", 0.3288, 0.8411, 0.6546], ["In", 0.8222, 0.8243, 0.7064], ["In", 0.7793, 0.5058, 0.7581], ["In", 0.8347, 0.4949, 0.654], ["O", 0.4996, 0.9919, 0.6273], ["O", 0.1831, 0.998, 0.8367], ["O", 0.4915, 0.4201, 0.9134], ["O", 0.6074, 0.3024, 0.8563], ["O", 0.9921, 0.242, 0.7311], ["O", 0.1574, 0.3313, 0.625], ["In", 0.8823, 0.3191, 0.7057], ["O", 0.355, 0.717, 0.9078], ["O", 0.8177, 0.649, 0.9028], ["In", 0.4696, 0.3177, 0.6529], ["Hf", 0.0928, 0.0496, 0.8721], ["In", 0.8849, 0.5128, 0.8846], ["O", 0.1191, 0.4954, 0.7924], ["O", 0.8423, 0.1342, 0.6819], ["In", 0.8166, 0.0665, 0.7544], ["O", 0.4692, 0.2927, 0.8086], ["O", 0.6686, 0.8408, 0.9663], ["O", 0.3521, 0.6637, 0.6773], ["O", 0.8832, 0.6789, 0.6828], ["O", 0.3521, 0.1969, 0.6995], ["In", 0.5319, 0.1601, 0.71], ["O", 0.527, 0.4873, 0.6815], ["O", 0.345, 0.6725, 0.9657], ["O", 0.0343, 0.1808, 0.8489], ["O", 0.2543, 0.2828, 0.7461], ["O", 0.7587, 0.1606, 0.8366], ["In", 0.8426, 0.0231, 0.828], ["O", 0.7609, 0.3827, 0.7964], ["In", 0.926, 0.3572, 0.8178], ["O", 0.8635, 0.7092, 0.7391], ["O", 0.9372, 0.196, 0.7904], ["O", 0.3326, 0.1629, 0.9641], ["O", 0.5576, 0.5572, 0.8518], ["In", 0.6927, 0.2015, 0.9435], ["O", 0.9415, 0.4907, 0.7371], ["In", 0.3841, 0.4385, 0.8791], ["O", 0.9742, 0.0885, 0.903], ["In", 0.466, 0.7783, 0.7152], ["In", 0.5691, 0.1952, 0.7803], ["In", 0.1747, 0.5483, 0.9374], ["O", 0.2653, 0.7512, 0.735], ["O", 0.2102, 0.4056, 0.9056], ["O", 0.8415, 0.1611, 0.9646], ["O", 0.1787, 0.8447, 0.682], ["In", 0.1699, 0.4925, 0.6537], ["O", 0.8362, 0.6726, 0.9643], ["O", 0.1705, 0.3523, 0.9642], ["In", 0.2526, 0.8117, 0.8881], ["In", 0.1257, 0.3463, 0.7666], ["O", 0.1586, 0.3086, 0.6813], ["O", 0.6567, 0.834, 0.6261], ["O", 0.488, 0.4912, 0.6249], ["In", 0.0215, 0.8446, 0.6523], ["O", 0.1698, 0.8294, 0.6245], ["O", 0.4383, 0.0044, 0.8674], ["O", 0.6807, 0.5887, 0.7893], ["O", 0.1305, 0.9164, 0.8985], ["In", 0.6689, 0.0074, 0.6557], ["In", 0.2316, 0.7072, 0.778], ["Hf", 0.1381, 0.1627, 0.7104], ["In", 0.4551, 0.863, 0.8326], ["O", 0.499, 0.9706, 0.6881], ["O", 0.8192, 0.3083, 0.9035], ["O", 0.6539, 0.1318, 0.7456], ["O", 0.701, 0.3201, 0.6856], ["O", 0.6638, 0.3496, 0.9642], ["O", 0.9996, 0.4959, 0.9641], ["In", 0.958, 0.8595, 0.7718], ["In", 0.0499, 0.7748, 0.8333], ["O", 0.998, 0.9922, 0.6247], ["O", 0.0079, 0.994, 0.6825], ["O", 0.4477, 0.5943, 0.741], ["O", 0.572, 0.334, 0.7439], ["O", 0.9902, 0.0026, 0.7392], ["O", 0.6588, 0.032, 0.9147], ["In", 0.591, 0.7143, 0.7752], ["O", 0.6713, 0.8623, 0.7388], ["O", 0.2279, 0.7478, 0.8439], ["O", 0.6697, 0.7793, 0.9153], ["O", 0.6577, 0.3462, 0.6272], ["In", 0.8368, 0.9919, 0.938], ["O", 0.3019, 0.2216, 0.8687], ["In", 0.0162, 0.7845, 0.9357], ["O", 0.9935, 0.9778, 0.9626], ["In", 0.5312, 0.6535, 0.6543], ["O", 0.0711, 0.7677, 0.7885], ["O", 0.6521, 0.818, 0.6832], ["O", 0.9974, 0.4941, 0.6254], ["In", 0.0058, 0.2878, 0.8851], ["O", 0.0018, 0.4415, 0.8582], ["In", 0.6599, 0.5916, 0.9365], ["In", 0.4503, 0.4171, 0.7232], ["O", 0.5151, 0.0069, 0.9642], ["O", 0.9117, 0.8776, 0.8512], ["O", 0.3272, 0.6636, 0.6249], ["In", 0.6608, 0.1392, 0.8759], ["O", 0.8458, 0.6677, 0.6262], ["O", 0.3273, 0.1594, 0.6268], ["O", 0.8326, 0.1561, 0.6253], ["O", 0.6405, 0.8731, 0.8496], ["Hf", 0.3993, 0.1433, 0.8405], ["In", 0.06, 0.6762, 0.7103], ["In", 0.5073, 0.835, 0.9383], ["O", 0.4347, 0.7519, 0.7942], ["Hf", 0.6512, 0.466, 0.8265], ["O", 0.8025, 0.8998, 0.7901], ["In", 0.7171, 0.7512, 0.8738], ["In", 0.0011, 0.1535, 0.651], ["O", 0.1752, 0.826, 0.9641], ["In", 0.3267, 0.3255, 0.9437], ["O", 0.4949, 0.5073, 0.9667], ["O", 0.0163, 0.5018, 0.6804], ["O", 0.0702, 0.6375, 0.9104], ["O", 0.4453, 0.0286, 0.8081]]}, "definitions": "The barrier for holes is the channel's valence edge less the insulator's, and that for electrons is the insulator's conduction edge less the channel's. By our own rule, the glass's valence edge passes over one filled level for every 20 anions, which in oxides usually puts it 0.2 to 0.7 eV under the highest, and with nitrogen can put it further. Its conduction edge passes over up to as many empty levels that are spread over fewer than ten atoms.", "notes_on_the_results": {"why_null": "Most of this design's stacks have no gap, so charge can cross their interfaces and pin the line-up. The mean barriers are left null, as are those of each stack with no gap."}, "run_times": ["r²SCAN and HSE06 on the channel's crystal (8 atoms): 8 s on 16 vCPUs (Intel Xeon).", "melt, quench and vibrations of the glass with PET-MAD, 6 runs (115 atoms): 1,716 to 1,802 s each on 4 vCPUs (AMD EPYC).", "r²SCAN relaxation of the glass in the DFT code, 6 runs (115 atoms): 236 to 539 s each on 16 vCPUs (AMD EPYC, Intel Xeon).", "levels of the glass in the DFT code, once with HSE06 and twice with dielectric-dependent PBE0, 6 runs (115 atoms): 492 to 1,246 s each on 16 vCPUs (AMD EPYC, Intel Xeon).", "melt and quench of the insulator on the channel with PET-MAD, 10 runs (287 atoms): 749 to 1,466 s each on 16 vCPUs (AMD EPYC, Intel Xeon).", "r²SCAN relaxation of the stack in the DFT code, 10 runs (383 atoms): 252 to 558 s each on 16 vCPUs (AMD EPYC, Intel Xeon)."]}